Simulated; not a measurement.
{"what_changes": "the film's orientation", "about": "These values are gathered from the members' own records, and the series may have further members that aren't given here. A pair of members is compared in the methods that have both. The methods disagree on it if two put it in opposite orders, each by more than any stated margin, and it's otherwise too close to tell if one is within that margin. Signs are counted likewise. A percentage is null where the mean size is within the margin. Agreement between methods doesn't show that they're right.", "quantities": [{"quantity": "the electron barrier at the top electrode, with the polarisation pointing towards it, with HSE06's band edges, in eV", "methods_and_checks": ["Each is a shorted, periodic stack at 0 K, relaxed in r²SCAN+rVV10 in VASP from one domain, with interfaces that the learned potential PET-MAD proposed. The other methods are single points on that structure. The electrodes are strained onto the film, by amounts and in cells that can differ between members. An alloy is one ordered arrangement. A stack with an electrode of pure Fe, Co or Ni has collinear spin, and any other has no spin, even if it's magnetic. A barrier is the distance from the Fermi level to the film's band edge, extrapolated to its outermost cations along the straight line of the electrostatic potential at its middle's atoms, whose slope is the field. In a polar (001) fluorite that line is fitted with a tail from each face, which falls to 31% a plane, so its field is the one that the middle would have without the faces' distortions. The values with HSE06's edges are r²SCAN+rVV10's, moved by HSE06's shift of the edge in the film's bulk, so for one bulk their changes are r²SCAN+rVV10's own. These ideal interfaces miss our marks against measured ones, which are rough, oxidised and full of defects. Our 52 barriers with HSE06's edges are a mean of 0.6 eV (28%) off, counting three that we couldn't calculate as wholly wrong, and their changes between electrodes 0.47 eV (94%), with 71% of signs right. In GaN the Fermi level always came out too near the valence band, by up to 1.2 eV. In our own tests, HSE06 in the whole stack differed from its edges alone by a mean of 0.15 eV, and by up to 0.7 (25%). An electrode twice as thick moved two stacks' barriers by up to 0.07 eV (3%), and Quantum ESPRESSO matched VASP's PBEsol barriers to a mean of 0.01 eV (under 1%). Faces of nearly the same energy can have very different barriers, and the search can miss a lower one. Between HfO₂, Hf₀.₅Zr₀.₅O₂ and ZrO₂ on one electrode, beyond the usual shift between those films, 30% of the barriers differed by over 0.25 eV (14% of their mean), and the worst by 2.5 eV, which can reverse the change on switching. So such a difference may come from the face that was found, and not from the film or electrode."], "members": [{"member": "(001), 8 cation planes thick", "note": "Its cell has 80 Å², with an electrode strained by up to 5%. The film is reconstructed at both faces, which can move a barrier by several tenths of an eV. It has doubts on a distorted electrode and spin.", "HSE06's edges on r²SCAN+rVV10's line-up": 3.21}, {"note": "Its cell has 46 Å², with an electrode strained by up to 6%. It has doubts on a distorted electrode.", "HSE06's edges on r²SCAN+rVV10's line-up": 1.89}]}, {"quantity": "the electron barrier at the top electrode, with the polarisation pointing towards it, in eV", "methods_and_checks": ["Each is a shorted, periodic stack at 0 K, relaxed in r²SCAN+rVV10 in VASP from one domain, with interfaces that the learned potential PET-MAD proposed. The other methods are single points on that structure. The electrodes are strained onto the film, by amounts and in cells that can differ between members. An alloy is one ordered arrangement. A stack with an electrode of pure Fe, Co or Ni has collinear spin, and any other has no spin, even if it's magnetic. A barrier is the distance from the Fermi level to the film's band edge, extrapolated to its outermost cations along the straight line of the electrostatic potential at its middle's atoms, whose slope is the field. In a polar (001) fluorite that line is fitted with a tail from each face, which falls to 31% a plane, so its field is the one that the middle would have without the faces' distortions. These ideal interfaces miss our marks against measured ones, which are rough, oxidised and full of defects. Our 52 barriers with HSE06's edges are a mean of 0.6 eV (28%) off, counting three that we couldn't calculate as wholly wrong, and their changes between electrodes 0.47 eV (94%), with 71% of signs right. In GaN the Fermi level always came out too near the valence band, by up to 1.2 eV. In our own tests, HSE06 in the whole stack differed from its edges alone by a mean of 0.15 eV, and by up to 0.7 (25%). An electrode twice as thick moved two stacks' barriers by up to 0.07 eV (3%), and Quantum ESPRESSO matched VASP's PBEsol barriers to a mean of 0.01 eV (under 1%). Faces of nearly the same energy can have very different barriers, and the search can miss a lower one. Between HfO₂, Hf₀.₅Zr₀.₅O₂ and ZrO₂ on one electrode, beyond the usual shift between those films, 30% of the barriers differed by over 0.25 eV (14% of their mean), and the worst by 2.5 eV, which can reverse the change on switching. So such a difference may come from the face that was found, and not from the film or electrode."], "members": [{"member": "(001), 8 cation planes thick", "note": "Its cell has 80 Å², with an electrode strained by up to 5%. The film is reconstructed at both faces, which can move a barrier by several tenths of an eV. It has doubts on a distorted electrode and spin.", "r²SCAN+rVV10": 2.8, "PBEsol": 2.48, "LDA": 2.46, "RPBE": 2.54}, {"note": "Its cell has 46 Å², with an electrode strained by up to 6%. It has doubts on a distorted electrode.", "r²SCAN+rVV10": 1.48, "PBEsol": 1.24, "LDA": 1.22, "RPBE": 1.29}], "agreement": {"margin": 0.05, "all methods": {"on_each_member's_sign": {"agree": 2, "disagree": 0}, "on_each_pair's_order": {"agree": 1, "disagree": 0}}, "PBEsol against r²SCAN+rVV10": {"on_each_member's_sign": {"agree": 2, "disagree": 0}, "on_each_pair's_order": {"agree": 1, "disagree": 0}, "mean_difference": -0.28, "mean_absolute_difference_as_percent_of_the_mean_size": 13.1, "mean_absolute_difference_in_changes_between_members_as_percent_of_their_mean_size": 6.1}, "LDA against r²SCAN+rVV10": {"on_each_member's_sign": {"agree": 2, "disagree": 0}, "on_each_pair's_order": {"agree": 1, "disagree": 0}, "mean_difference": -0.3, "mean_absolute_difference_as_percent_of_the_mean_size": 14.0, "mean_absolute_difference_in_changes_between_members_as_percent_of_their_mean_size": 6.1}, "RPBE against r²SCAN+rVV10": {"on_each_member's_sign": {"agree": 2, "disagree": 0}, "on_each_pair's_order": {"agree": 1, "disagree": 0}, "mean_difference": -0.225, "mean_absolute_difference_as_percent_of_the_mean_size": 10.5, "mean_absolute_difference_in_changes_between_members_as_percent_of_their_mean_size": 5.3}}}, {"quantity": "the electron barrier at the top electrode, with the polarisation pointing away from it, with HSE06's band edges, in eV", "methods_and_checks": ["Each is a shorted, periodic stack at 0 K, relaxed in r²SCAN+rVV10 in VASP from one domain, with interfaces that the learned potential PET-MAD proposed. The other methods are single points on that structure. The electrodes are strained onto the film, by amounts and in cells that can differ between members. An alloy is one ordered arrangement. A stack with an electrode of pure Fe, Co or Ni has collinear spin, and any other has no spin, even if it's magnetic. A barrier is the distance from the Fermi level to the film's band edge, extrapolated to its outermost cations along the straight line of the electrostatic potential at its middle's atoms, whose slope is the field. In a polar (001) fluorite that line is fitted with a tail from each face, which falls to 31% a plane, so its field is the one that the middle would have without the faces' distortions. The values with HSE06's edges are r²SCAN+rVV10's, moved by HSE06's shift of the edge in the film's bulk, so for one bulk their changes are r²SCAN+rVV10's own. These ideal interfaces miss our marks against measured ones, which are rough, oxidised and full of defects. Our 52 barriers with HSE06's edges are a mean of 0.6 eV (28%) off, counting three that we couldn't calculate as wholly wrong, and their changes between electrodes 0.47 eV (94%), with 71% of signs right. In GaN the Fermi level always came out too near the valence band, by up to 1.2 eV. In our own tests, HSE06 in the whole stack differed from its edges alone by a mean of 0.15 eV, and by up to 0.7 (25%). An electrode twice as thick moved two stacks' barriers by up to 0.07 eV (3%), and Quantum ESPRESSO matched VASP's PBEsol barriers to a mean of 0.01 eV (under 1%). Faces of nearly the same energy can have very different barriers, and the search can miss a lower one. Between HfO₂, Hf₀.₅Zr₀.₅O₂ and ZrO₂ on one electrode, beyond the usual shift between those films, 30% of the barriers differed by over 0.25 eV (14% of their mean), and the worst by 2.5 eV, which can reverse the change on switching. So such a difference may come from the face that was found, and not from the film or electrode."], "members": [{"member": "(001), 8 cation planes thick", "note": "Its cell has 80 Å², with an electrode strained by up to 5%. The film is reconstructed at both faces, which can move a barrier by several tenths of an eV. It has doubts on a distorted electrode and spin.", "HSE06's edges on r²SCAN+rVV10's line-up": 2.34}, {"note": "Its cell has 46 Å², with an electrode strained by up to 6%. It has doubts on a distorted electrode.", "HSE06's edges on r²SCAN+rVV10's line-up": 1.53}]}, {"quantity": "the electron barrier at the top electrode, with the polarisation pointing away from it, in eV", "methods_and_checks": ["Each is a shorted, periodic stack at 0 K, relaxed in r²SCAN+rVV10 in VASP from one domain, with interfaces that the learned potential PET-MAD proposed. The other methods are single points on that structure. The electrodes are strained onto the film, by amounts and in cells that can differ between members. An alloy is one ordered arrangement. A stack with an electrode of pure Fe, Co or Ni has collinear spin, and any other has no spin, even if it's magnetic. A barrier is the distance from the Fermi level to the film's band edge, extrapolated to its outermost cations along the straight line of the electrostatic potential at its middle's atoms, whose slope is the field. In a polar (001) fluorite that line is fitted with a tail from each face, which falls to 31% a plane, so its field is the one that the middle would have without the faces' distortions. These ideal interfaces miss our marks against measured ones, which are rough, oxidised and full of defects. Our 52 barriers with HSE06's edges are a mean of 0.6 eV (28%) off, counting three that we couldn't calculate as wholly wrong, and their changes between electrodes 0.47 eV (94%), with 71% of signs right. In GaN the Fermi level always came out too near the valence band, by up to 1.2 eV. In our own tests, HSE06 in the whole stack differed from its edges alone by a mean of 0.15 eV, and by up to 0.7 (25%). An electrode twice as thick moved two stacks' barriers by up to 0.07 eV (3%), and Quantum ESPRESSO matched VASP's PBEsol barriers to a mean of 0.01 eV (under 1%). Faces of nearly the same energy can have very different barriers, and the search can miss a lower one. Between HfO₂, Hf₀.₅Zr₀.₅O₂ and ZrO₂ on one electrode, beyond the usual shift between those films, 30% of the barriers differed by over 0.25 eV (14% of their mean), and the worst by 2.5 eV, which can reverse the change on switching. So such a difference may come from the face that was found, and not from the film or electrode."], "members": [{"member": "(001), 8 cation planes thick", "note": "Its cell has 80 Å², with an electrode strained by up to 5%. The film is reconstructed at both faces, which can move a barrier by several tenths of an eV. It has doubts on a distorted electrode and spin.", "r²SCAN+rVV10": 1.93, "PBEsol": 1.64, "LDA": 1.64, "RPBE": 1.69}, {"note": "Its cell has 46 Å², with an electrode strained by up to 6%. It has doubts on a distorted electrode.", "r²SCAN+rVV10": 1.12, "PBEsol": 0.91, "LDA": 0.9, "RPBE": 0.94}], "agreement": {"margin": 0.05, "all methods": {"on_each_member's_sign": {"agree": 2, "disagree": 0}, "on_each_pair's_order": {"agree": 1, "disagree": 0}}, "PBEsol against r²SCAN+rVV10": {"on_each_member's_sign": {"agree": 2, "disagree": 0}, "on_each_pair's_order": {"agree": 1, "disagree": 0}, "mean_difference": -0.25, "mean_absolute_difference_as_percent_of_the_mean_size": 16.4, "mean_absolute_difference_in_changes_between_members_as_percent_of_their_mean_size": 9.9}, "LDA against r²SCAN+rVV10": {"on_each_member's_sign": {"agree": 2, "disagree": 0}, "on_each_pair's_order": {"agree": 1, "disagree": 0}, "mean_difference": -0.255, "mean_absolute_difference_as_percent_of_the_mean_size": 16.7, "mean_absolute_difference_in_changes_between_members_as_percent_of_their_mean_size": 8.6}, "RPBE against r²SCAN+rVV10": {"on_each_member's_sign": {"agree": 2, "disagree": 0}, "on_each_pair's_order": {"agree": 1, "disagree": 0}, "mean_difference": -0.21, "mean_absolute_difference_as_percent_of_the_mean_size": 13.8, "mean_absolute_difference_in_changes_between_members_as_percent_of_their_mean_size": 7.4}}}, {"quantity": "the upward polarisation in the film's middle, as a share of the bulk's at the same strain, after relaxing from the upward state", "methods_and_checks": ["Each is a shorted, periodic stack at 0 K, relaxed in r²SCAN+rVV10 in VASP from one domain, with interfaces that the learned potential PET-MAD proposed. The other methods are single points on that structure. The electrodes are strained onto the film, by amounts and in cells that can differ between members. An alloy is one ordered arrangement. A stack with an electrode of pure Fe, Co or Ni has collinear spin, and any other has no spin, even if it's magnetic. The barriers' changes on switching also miss our mark. Eight are a mean of 0.7 eV (130%) from measured ones, which is worse than guessing no change. SrRuO₃'s screening length on BaTiO₃ is 2.1 and 3.4 times two measured ones. An electrode twice as thick moved two stacks' changes by 0.05 eV (14 and 10%). Faces of nearly the same energy can have very different barriers, and the search can miss a lower one. Between HfO₂, Hf₀.₅Zr₀.₅O₂ and ZrO₂ on one electrode, beyond the usual shift between those films, 30% of the barriers differed by over 0.25 eV (14% of their mean), and the worst by 2.5 eV, which can reverse the change on switching. So such a difference may come from the face that was found, and not from the film or electrode."], "members": [{"member": "(001), 8 cation planes thick", "note": "Its cell has 80 Å², with an electrode strained by up to 5%. The film is reconstructed at both faces, which can move a barrier by several tenths of an eV. It has doubts on a distorted electrode and spin.", "r²SCAN+rVV10": 1.16}, {"note": "Its cell has 46 Å², with an electrode strained by up to 6%. It has doubts on a distorted electrode.", "r²SCAN+rVV10": 1.1}]}, {"quantity": "the top electrode's electron barrier with the polarisation pointing away from it, less that with it pointing towards it, in eV", "methods_and_checks": ["Each is a shorted, periodic stack at 0 K, relaxed in r²SCAN+rVV10 in VASP from one domain, with interfaces that the learned potential PET-MAD proposed. The other methods are single points on that structure. The electrodes are strained onto the film, by amounts and in cells that can differ between members. An alloy is one ordered arrangement. A stack with an electrode of pure Fe, Co or Ni has collinear spin, and any other has no spin, even if it's magnetic. A barrier is the distance from the Fermi level to the film's band edge, extrapolated to its outermost cations along the straight line of the electrostatic potential at its middle's atoms, whose slope is the field. In a polar (001) fluorite that line is fitted with a tail from each face, which falls to 31% a plane, so its field is the one that the middle would have without the faces' distortions. A cubic electrode on a perovskite starts from one registry in both polarities, and otherwise each polarity has its own lowest interfaces. A change in their bonding can outweigh the imperfect screening, and reverse the sign. The barriers' changes on switching also miss our mark. Eight are a mean of 0.7 eV (130%) from measured ones, which is worse than guessing no change. SrRuO₃'s screening length on BaTiO₃ is 2.1 and 3.4 times two measured ones. An electrode twice as thick moved two stacks' changes by 0.05 eV (14 and 10%). Faces of nearly the same energy can have very different barriers, and the search can miss a lower one. Between HfO₂, Hf₀.₅Zr₀.₅O₂ and ZrO₂ on one electrode, beyond the usual shift between those films, 30% of the barriers differed by over 0.25 eV (14% of their mean), and the worst by 2.5 eV, which can reverse the change on switching. So such a difference may come from the face that was found, and not from the film or electrode."], "members": [{"member": "(001), 8 cation planes thick", "note": "Its cell has 80 Å², with an electrode strained by up to 5%. The film is reconstructed at both faces, which can move a barrier by several tenths of an eV. It has doubts on a distorted electrode and spin.", "r²SCAN+rVV10": -0.87, "PBEsol": -0.83, "LDA": -0.82, "RPBE": -0.85}, {"note": "Its cell has 46 Å², with an electrode strained by up to 6%. It has doubts on a distorted electrode."}]}, {"quantity": "the top electrode's effective screening length, in Å", "methods_and_checks": ["Each is a shorted, periodic stack at 0 K, relaxed in r²SCAN+rVV10 in VASP from one domain, with interfaces that the learned potential PET-MAD proposed. The other methods are single points on that structure. The electrodes are strained onto the film, by amounts and in cells that can differ between members. An alloy is one ordered arrangement. A stack with an electrode of pure Fe, Co or Ni has collinear spin, and any other has no spin, even if it's magnetic. A barrier is the distance from the Fermi level to the film's band edge, extrapolated to its outermost cations along the straight line of the electrostatic potential at its middle's atoms, whose slope is the field. In a polar (001) fluorite that line is fitted with a tail from each face, which falls to 31% a plane, so its field is the one that the middle would have without the faces' distortions. The effective screening length is ε₀ times the barrier's change on switching, over the displacement field's. A cubic electrode on a perovskite starts from one registry in both polarities, and otherwise each polarity has its own lowest interfaces. A change in their bonding can outweigh the imperfect screening, and reverse the sign. The barriers' changes on switching also miss our mark. Eight are a mean of 0.7 eV (130%) from measured ones, which is worse than guessing no change. SrRuO₃'s screening length on BaTiO₃ is 2.1 and 3.4 times two measured ones. An electrode twice as thick moved two stacks' changes by 0.05 eV (14 and 10%). Faces of nearly the same energy can have very different barriers, and the search can miss a lower one. Between HfO₂, Hf₀.₅Zr₀.₅O₂ and ZrO₂ on one electrode, beyond the usual shift between those films, 30% of the barriers differed by over 0.25 eV (14% of their mean), and the worst by 2.5 eV, which can reverse the change on switching. So such a difference may come from the face that was found, and not from the film or electrode."], "members": [{"member": "(001), 8 cation planes thick", "note": "Its cell has 80 Å², with an electrode strained by up to 5%. The film is reconstructed at both faces, which can move a barrier by several tenths of an eV. It has doubts on a distorted electrode and spin.", "r²SCAN+rVV10": -0.059}, {"note": "Its cell has 46 Å², with an electrode strained by up to 6%. It has doubts on a distorted electrode."}]}, {"quantity": "the field along the polarisation, in MV/cm", "methods_and_checks": ["Each is a shorted, periodic stack at 0 K, relaxed in r²SCAN+rVV10 in VASP from one domain, with interfaces that the learned potential PET-MAD proposed. The other methods are single points on that structure. The electrodes are strained onto the film, by amounts and in cells that can differ between members. An alloy is one ordered arrangement. A stack with an electrode of pure Fe, Co or Ni has collinear spin, and any other has no spin, even if it's magnetic. A barrier is the distance from the Fermi level to the film's band edge, extrapolated to its outermost cations along the straight line of the electrostatic potential at its middle's atoms, whose slope is the field. In a polar (001) fluorite that line is fitted with a tail from each face, which falls to 31% a plane, so its field is the one that the middle would have without the faces' distortions. A cubic electrode on a perovskite starts from one registry in both polarities, and otherwise each polarity has its own lowest interfaces. A change in their bonding can outweigh the imperfect screening, and reverse the sign. The barriers' changes on switching also miss our mark. Eight are a mean of 0.7 eV (130%) from measured ones, which is worse than guessing no change. SrRuO₃'s screening length on BaTiO₃ is 2.1 and 3.4 times two measured ones. An electrode twice as thick moved two stacks' changes by 0.05 eV (14 and 10%). Faces of nearly the same energy can have very different barriers, and the search can miss a lower one. Between HfO₂, Hf₀.₅Zr₀.₅O₂ and ZrO₂ on one electrode, beyond the usual shift between those films, 30% of the barriers differed by over 0.25 eV (14% of their mean), and the worst by 2.5 eV, which can reverse the change on switching. So such a difference may come from the face that was found, and not from the film or electrode."], "members": [{"member": "(001), 8 cation planes thick", "note": "Its cell has 80 Å², with an electrode strained by up to 5%. The film is reconstructed at both faces, which can move a barrier by several tenths of an eV. It has doubts on a distorted electrode and spin.", "r²SCAN+rVV10": 4.94, "PBEsol": 4.74, "LDA": 4.65, "RPBE": 4.82}, {"note": "Its cell has 46 Å², with an electrode strained by up to 6%. It has doubts on a distorted electrode."}]}]}